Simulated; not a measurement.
{"formula": "Ca8NiCu2", "space_group": "C2/m", "property": "plasma frequency and Fermi velocity", "method": {"name": "r²SCAN+rVV10", "program": "The DFT code and BoltzTraP2 26.3.1", "known_error": "In our tests on 28 metals, its plasma frequencies missed the measured ones by 13% in the median and were mostly too high, most of all in the magnets Fe and FeSn, at 1.7 and 2.6 times the measured."}, "notes": ["BoltzTraP2 interpolated the bands from 3328 irreducible k-points. The sums over the Fermi surface are at 300 K, without spin–orbit coupling. The plasma frequency is Drude's, unscreened. All electrons are taken to have one mean free path λ, which isn't calculated. Correlations that make electrons heavier are left out."], "structure": {"cell": {"a": 13.298, "b": 7.4, "c": 7.441, "beta": 91.09}, "sites": [["Ca", "4i", 0.2007, 0, 0.1146], ["Ca", "4i", 0.2913, 0, 0.6104], ["Ca", "8j", 0.0416, 0.2504, 0.7506], ["Ni", "2a", 0, 0, 0], ["Cu", "4i", 0.0876, 0, 0.4514]], "relaxed_in": "r²SCAN+rVV10", "starting_structure": "a calculated one from the Alexandria database"}, "values": {"plasma_frequency_eV": 2.55, "rms_fermi_velocity_1e5_m_per_s": 3.29, "resistivity_times_mean_free_path_1e-16_ohm_m2": 27.2, "lowest_plasma_frequency_eV": 2.16, "highest_plasma_frequency_eV": 2.95, "resistivity_times_mean_free_path_along_best_axis_1e-16_ohm_m2": 21.1, "resistivity_times_mean_free_path_along_worst_axis_1e-16_ohm_m2": 35.9}, "ground_state": {"method": "r²SCAN+rVV10", "program": "dft", "energy_above_hull_meV_per_atom": 94, "magnetic_order": "none"}, "notes_on_the_results": {"notes": ["The plasma frequency is 2.95 eV at 19° from a, 2.48 along b and 2.16 at 19° from the normal to the ab plane, with a root mean square of 2.55. On their own k-mesh, these sums have 0.77 states per eV and atom at the Fermi level.", "The resistivity times λ is 21.1 × 10⁻¹⁶ Ω m² at 17° from a, 28.6 along b and 35.9 at 17° from the normal to the ab plane, with a harmonic mean of 27.2."]}, "run_times": {"this_property": ["r²SCAN+rVV10 single point with band energies, 11 runs (11 atoms, 144 k-points): from 12 s (bands at 58 k-points) to 60 s (bands at 1,109 k-points) on 16 vCPUs, summing to 5.8 min.", "BoltzTraP2, band interpolation and Boltzmann transport, 4 runs (11 atoms, 9 bands): from 3 s (58 irreducible k-points) to 6 s (1,171 irreducible k-points) on 4 vCPUs (Intel Xeon), summing to 15 s.", "BoltzTraP2, band interpolation and Boltzmann transport (11 atoms, 9 bands, 3,328 irreducible k-points): 26 s on 32 vCPUs (Intel Xeon).", "Together these used 1.8 vCPU-hours."]}}